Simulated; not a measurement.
{"series": "Ions by the loss of OH from Pb(OH)ₙ, in the gas", "what_changes": "the number of OH ligands, n", "about": "These values are gathered from the members' own records, and the series may have further members that aren't given here. A pair of members is compared in the methods that have both. The methods disagree on it if two put it in opposite orders, each by more than any stated margin, and it's otherwise too close to tell if one is within that margin. Signs are counted likewise. A percentage is null where the mean size is within the margin. Agreement between methods doesn't show that they're right.", "quantities": [{"quantity": "the threshold at 0 K of dissociative attachment, with the electron on what is lost, in eV", "methods_and_checks": ["A threshold is the least energy that an electron has to bring for the parts at rest, with no barrier or resonance calculated, and a negative one means that the step gives out energy. Single points in PySCF, in a triple-zeta basis with diffuse functions (quadruple zeta for CCSD(T)), on ωB97X-D3(BJ) structures, with a shared spin–orbit shift and, unless the value is vertical, zero-point energy. A member may never have been made. Each ion has the lowest form that any start reached. Other isomers weren't searched for, and may lie lower. Thresholds of attachment aren't checked against measurements."], "members": [{"member": "e⁻ + Pb(OH) → Pb + OH⁻", "note": "One determinant may give only part of the spin–orbit lowering of the free Pb, so thresholds that produce it may be too high.", "ωB97M-V": 1.13, "PBE0-D3(BJ)": 1.19, "r²SCAN-D4": 1.23, "B2GP-PLYP-D3(BJ)": 1.13, "CCSD(T)": 1.08}, {"member": "e⁻ + Pb(OH)2 → Pb(OH) + OH⁻", "ωB97M-V": 1.66, "PBE0-D3(BJ)": 1.72, "r²SCAN-D4": 1.75, "B2GP-PLYP-D3(BJ)": 1.67, "CCSD(T)": 1.67}, {"member": "e⁻ + Pb(OH)3 → Pb(OH)2 + OH⁻", "ωB97M-V": -0.82, "PBE0-D3(BJ)": -0.64, "r²SCAN-D4": -0.53, "B2GP-PLYP-D3(BJ)": -0.93, "CCSD(T)": -0.94}, {"member": "e⁻ + Pb(OH)4 → Pb(OH)3 + OH⁻", "ωB97M-V": 0.79, "PBE0-D3(BJ)": 0.74, "r²SCAN-D4": 0.63, "B2GP-PLYP-D3(BJ)": 0.68, "CCSD(T)": 0.84}], "agreement": {"margin": 0.05, "all methods": {"on_each_member's_sign": {"agree": 4, "disagree": 0}, "on_each_pair's_order": {"agree": 6, "disagree": 0}}, "PBE0-D3(BJ) against ωB97M-V": {"on_each_member's_sign": {"agree": 4, "disagree": 0}, "on_each_pair's_order": {"agree": 6, "disagree": 0}, "mean_difference": 0.0625, "mean_absolute_difference_as_percent_of_the_mean_size": 8.0, "mean_absolute_difference_in_changes_between_members_as_percent_of_their_mean_size": 8.9}, "r²SCAN-D4 against ωB97M-V": {"on_each_member's_sign": {"agree": 4, "disagree": 0}, "on_each_pair's_order": {"agree": 6, "disagree": 0}, "mean_difference": 0.08, "mean_absolute_difference_as_percent_of_the_mean_size": 14.5, "mean_absolute_difference_in_changes_between_members_as_percent_of_their_mean_size": 17.5}, "B2GP-PLYP-D3(BJ) against ωB97M-V": {"on_each_member's_sign": {"agree": 4, "disagree": 0}, "on_each_pair's_order": {"agree": 6, "disagree": 0}, "mean_difference": -0.0525, "mean_absolute_difference_as_percent_of_the_mean_size": 5.2, "mean_absolute_difference_in_changes_between_members_as_percent_of_their_mean_size": 6.0}, "CCSD(T) against ωB97M-V": {"on_each_member's_sign": {"agree": 4, "disagree": 0}, "on_each_pair's_order": {"agree": 6, "disagree": 0}, "mean_difference": -0.0275, "mean_absolute_difference_as_percent_of_the_mean_size": 5.2, "mean_absolute_difference_in_changes_between_members_as_percent_of_their_mean_size": 7.3}}}, {"quantity": "the threshold at 0 K of dissociative ionisation, in eV", "methods_and_checks": ["A threshold is the least energy that an electron has to bring for the parts at rest, with no barrier or resonance calculated, and a negative one means that the step gives out energy. Single points in PySCF, in a triple-zeta basis with diffuse functions (quadruple zeta for CCSD(T)), on ωB97X-D3(BJ) structures, with a shared spin–orbit shift and, unless the value is vertical, zero-point energy. A member may never have been made. Each ion has the lowest form that any start reached. Other isomers weren't searched for, and may lie lower. The check that follows covers only the members that are marked as within it. On 16 measured thresholds of dissociative ionisation (of halomethanes, three hydrides and three carbonyls), ωB97M-V is off by a mean of 0.25 eV (2.1%), which passes the limit of 3% that was set beforehand, as do its trends."], "members": [{"member": "e⁻ + Pb(OH) → Pb⁺ + OH + 2 e⁻", "ωB97M-V": 9.76, "PBE0-D3(BJ)": 9.79, "r²SCAN-D4": 9.95, "B2GP-PLYP-D3(BJ)": 9.81, "CCSD(T)": 9.85}, {"member": "e⁻ + Pb(OH)2 → Pb(OH)⁺ + OH + 2 e⁻", "ωB97M-V": 10.35, "PBE0-D3(BJ)": 10.31, "r²SCAN-D4": 10.43, "B2GP-PLYP-D3(BJ)": 10.35, "CCSD(T)": 10.42}, {"member": "e⁻ + Pb(OH)3 → Pb(OH)2⁺ + OH + 2 e⁻", "ωB97M-V": 10.39, "PBE0-D3(BJ)": 10.29, "r²SCAN-D4": 10.35, "B2GP-PLYP-D3(BJ)": 10.37, "CCSD(T)": 10.48}, {"member": "e⁻ + Pb(OH)4 → Pb(OH)3⁺ + OH + 2 e⁻", "ωB97M-V": 11.2, "PBE0-D3(BJ)": 11.05, "r²SCAN-D4": 11.07, "B2GP-PLYP-D3(BJ)": 11.13, "CCSD(T)": 11.23}], "agreement": {"margin": 0.05, "all methods": {"on_each_member's_sign": {"agree": 4, "disagree": 0}, "on_each_pair's_order": {"agree": 5, "disagree": 1}}, "PBE0-D3(BJ) against ωB97M-V": {"on_each_member's_sign": {"agree": 4, "disagree": 0}, "on_each_pair's_order": {"agree": 5, "disagree": 0, "too_close_to_tell": 1}, "mean_difference": -0.065, "mean_absolute_difference_as_percent_of_the_mean_size": 0.8, "mean_absolute_difference_in_changes_between_members_as_percent_of_their_mean_size": 13.8}, "r²SCAN-D4 against ωB97M-V": {"on_each_member's_sign": {"agree": 4, "disagree": 0}, "on_each_pair's_order": {"agree": 5, "disagree": 0, "too_close_to_tell": 1}, "mean_difference": 0.025, "mean_absolute_difference_as_percent_of_the_mean_size": 1.1, "mean_absolute_difference_in_changes_between_members_as_percent_of_their_mean_size": 24.8}, "B2GP-PLYP-D3(BJ) against ωB97M-V": {"on_each_member's_sign": {"agree": 4, "disagree": 0}, "on_each_pair's_order": {"agree": 5, "disagree": 0, "too_close_to_tell": 1}, "mean_difference": -0.01, "mean_absolute_difference_as_percent_of_the_mean_size": 0.3, "mean_absolute_difference_in_changes_between_members_as_percent_of_their_mean_size": 8.7}, "CCSD(T) against ωB97M-V": {"on_each_member's_sign": {"agree": 4, "disagree": 0}, "on_each_pair's_order": {"agree": 5, "disagree": 0, "too_close_to_tell": 1}, "mean_difference": 0.07, "mean_absolute_difference_as_percent_of_the_mean_size": 0.7, "mean_absolute_difference_in_changes_between_members_as_percent_of_their_mean_size": 4.6}}}, {"quantity": "the threshold at 0 K of dissociative attachment, with the electron on what remains, in eV", "methods_and_checks": ["A threshold is the least energy that an electron has to bring for the parts at rest, with no barrier or resonance calculated, and a negative one means that the step gives out energy. Single points in PySCF, in a triple-zeta basis with diffuse functions (quadruple zeta for CCSD(T)), on ωB97X-D3(BJ) structures, with a shared spin–orbit shift and, unless the value is vertical, zero-point energy. A member may never have been made. Each ion has the lowest form that any start reached. Other isomers weren't searched for, and may lie lower. Thresholds of attachment aren't checked against measurements."], "members": [{"member": "e⁻ + Pb(OH) → Pb⁻ + OH", "ωB97M-V": 2.41, "PBE0-D3(BJ)": 2.22, "r²SCAN-D4": 2.18, "B2GP-PLYP-D3(BJ)": 2.43, "CCSD(T)": 2.32}, {"member": "e⁻ + Pb(OH)2 → Pb(OH)⁻ + OH", "ωB97M-V": 2.64, "PBE0-D3(BJ)": 2.48, "r²SCAN-D4": 2.48, "B2GP-PLYP-D3(BJ)": 2.68, "CCSD(T)": 2.65}, {"member": "e⁻ + Pb(OH)3 → Pb(OH)2⁻ + OH", "ωB97M-V": 0.15, "PBE0-D3(BJ)": 0.2, "r²SCAN-D4": 0.3, "B2GP-PLYP-D3(BJ)": 0.11, "CCSD(T)": 0.12}, {"member": "e⁻ + Pb(OH)4 → Pb(OH)3⁻ + OH", "ωB97M-V": -1.19, "PBE0-D3(BJ)": -1.18, "r²SCAN-D4": -1.19, "B2GP-PLYP-D3(BJ)": -1.31, "CCSD(T)": -1.15}], "agreement": {"margin": 0.05, "all methods": {"on_each_member's_sign": {"agree": 4, "disagree": 0}, "on_each_pair's_order": {"agree": 6, "disagree": 0}}, "PBE0-D3(BJ) against ωB97M-V": {"on_each_member's_sign": {"agree": 4, "disagree": 0}, "on_each_pair's_order": {"agree": 6, "disagree": 0}, "mean_difference": -0.0725, "mean_absolute_difference_as_percent_of_the_mean_size": 6.4, "mean_absolute_difference_in_changes_between_members_as_percent_of_their_mean_size": 6.5}, "r²SCAN-D4 against ωB97M-V": {"on_each_member's_sign": {"agree": 4, "disagree": 0}, "on_each_pair's_order": {"agree": 6, "disagree": 0}, "mean_difference": -0.06, "mean_absolute_difference_as_percent_of_the_mean_size": 8.5, "mean_absolute_difference_in_changes_between_members_as_percent_of_their_mean_size": 9.5}, "B2GP-PLYP-D3(BJ) against ωB97M-V": {"on_each_member's_sign": {"agree": 4, "disagree": 0}, "on_each_pair's_order": {"agree": 6, "disagree": 0}, "mean_difference": -0.025, "mean_absolute_difference_as_percent_of_the_mean_size": 3.4, "mean_absolute_difference_in_changes_between_members_as_percent_of_their_mean_size": 3.9}, "CCSD(T) against ωB97M-V": {"on_each_member's_sign": {"agree": 4, "disagree": 0}, "on_each_pair's_order": {"agree": 6, "disagree": 0}, "mean_difference": -0.0175, "mean_absolute_difference_as_percent_of_the_mean_size": 2.7, "mean_absolute_difference_in_changes_between_members_as_percent_of_their_mean_size": 3.1}}}]}